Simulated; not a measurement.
{"material": "amorphous Si₀.₈B₀.₂O₁.₉ on InGaAs₂", "family": "amorphous insulators on silicon, germanium and other cubic channels", "design": {"channel": "InGaAs2", "host": "Si", "guest": "B", "share": 0.2, "nitrogen": 0}, "what": "one periodic stack of amorphous Si₀.₈B₀.₂O₁.₉ and InGaAs₂(001), with two interfaces", "formula": "Ga24In24As40B12O126Si48", "method": "A stack is periodic, with two abrupt interfaces on InGaAs₂(001), and has no native oxide, interlayer, hydrogen or fixed charge. Both of the channel's faces end in Ga and In. The insulator has just enough extra anions to take the electrons of the faces' cut bonds. The channel is an unstrained, ordered cell of eight atoms, and not a random alloy. The insulator was melted and quenched between the faces by the learned potential PET-MAD, with every mass set to 25 u, under restraints that keep the channel whole, its back bonds free of anions, the anions apart and the film unpolarised. Then r²SCAN relaxed it for up to about eight steps at one k-point, with the channel's inner planes held, and lined up the two sides by the potentials at their atoms. The insulator's edges are medians over 6 cells of the glass alone, which PET-MAD quenched and r²SCAN relaxed. They are from PBE0 with 1/ε∞ of exact exchange, in one snapshot of PET-MAD's zero-point and 300 K vibrations. The channel's edges are HSE06's at r²SCAN's lattice, with the valence edge raised as spin–orbit coupling raises r²SCAN's. The code is our DFT code, but for the channel's lattice and spin–orbit shift and the glass's ε∞, which are VASP's.", "check_against_measurements": {"summary": "This method failed its check, against internal photoemission from one group on 12 channels and photoemission from seven groups on silicon. Between channels, a change in the insulator's conduction edge over the channel's valence edge was 0.68 eV off (root mean square), where 0.5 was allowed and predicting no change gives 0.70. A change of insulator was 0.69 eV off for electrons, against 0.64, and 0.87 for holes, against 0.92. Without silica, both were about twice as far off as predicting no change. Against internal photoemission, the conduction edges of insulators other than silica lay 0.5 eV too low on silicon, on average, and 0.5 eV too high on germanium. Barriers for holes were 0.7 eV too high on average, and Al₂O₃'s and HfO₂'s on silicon 0.9 to 2.3 eV too high. Nine of the alloy channels weren't compared, SiGe among them. The channel's gap, which the barrier for electrons subtracts, is unchecked, as are the density, the permittivity and the bonds.", "properties": {}}, "caveats": ["The potential feels no long-range field, and it sets where the ions near the interface end up, and so the interface's dipole. Melting eight pairs again in r²SCAN moved their mean barriers by up to 0.7 eV, and the standard errors leave that out.", "A stack has a gap if r²SCAN gives it over 0.3 eV at its one k-point. The others are averaged in, and the mean is unsound if they are the majority.", "By our own rule, a cell is partly crystallised if its cations' strongest Bragg peak is over half a perfect crystal's. Glassy ones have 0.15 to 0.4 of it, and some lie between.", "The hybrid's gaps of these glasses can miss those of real films by about 2 eV either way. Silica's is 9.9 eV against a measured 8.9 (Afanas'ev and Stesmans, 2000)."], "this_stack": {"electron_barrier_ev": 4.144, "hole_barrier_ev": 5.456, "r2scan_gap_at_one_k_point_ev": 1.36}, "mean_of_all_stacks": {"electron_barrier_ev": 4.721, "hole_barrier_ev": 4.878, "percent_with_a_gap": 90.0}, "partly_crystallised": false, "strongest_bragg_peak_of_the_cations": 0.161, "mean_atom_of_the_channel_faces": {"bonds_to_insulator_anions": 2.188, "bonds_to_insulator_cations": 0.125, "bonds_along_the_face": 0.0, "share_with_under_four_bonds": 0.062}, "largest_force_left_ev_angstrom": 0.091, "quench_ps": 13.8, "structure_from_learned_potential": {"lattice_angstrom": [[11.782, 0.0, 0.0], [0.0, 11.782, 0.0], [0.0, 0.0, 35.57]], "sites_fractional": [["Ga", 0.9935, 0.0119, 0.4034], ["In", 0.2531, 0.2544, 0.4111], ["Ga", 0.9689, 0.4744, 0.4028], ["In", 0.2004, 0.7038, 0.4131], ["Ga", 0.52, 0.0025, 0.4167], ["In", 0.7446, 0.2975, 0.4305], ["Ga", 0.4709, 0.4496, 0.415], ["In", 0.7707, 0.7709, 0.4119], ["As", 0.1086, 0.3633, 0.3686], ["As", 0.3837, 0.1116, 0.3756], ["As", 0.1079, 0.8655, 0.3719], ["As", 0.3791, 0.615, 0.3776], ["As", 0.6091, 0.3568, 0.3736], ["As", 0.8663, 0.1449, 0.3746], ["As", 0.6186, 0.8767, 0.3719], ["As", 0.8753, 0.6273, 0.368], ["Ga", 0.9909, 0.2413, 0.3299], ["In", 0.249, 0.9949, 0.332], ["Ga", 0.995, 0.7456, 0.3287], ["In", 0.2484, 0.4975, 0.3316], ["Ga", 0.4962, 0.2388, 0.3319], ["In", 0.7529, 0.0053, 0.3317], ["Ga", 0.4957, 0.7475, 0.3332], ["In", 0.7372, 0.491, 0.3317], ["As", 0.1151, 0.125, 0.2898], ["As", 0.385, 0.375, 0.2898], ["As", 0.1151, 0.625, 0.2898], ["As", 0.385, 0.875, 0.2898], ["As", 0.6151, 0.125, 0.2898], ["As", 0.885, 0.375, 0.2898], ["As", 0.6151, 0.625, 0.2898], ["As", 0.885, 0.875, 0.2898], ["Ga", 0.0, 0.0, 0.2484], ["In", 0.25, 0.25, 0.2484], ["Ga", 0.0, 0.5, 0.2484], ["In", 0.25, 0.75, 0.2484], ["Ga", 0.5, 0.0, 0.2484], ["In", 0.75, 0.25, 0.2484], ["Ga", 0.5, 0.5, 0.2484], ["In", 0.75, 0.75, 0.2484], ["As", 0.1151, 0.375, 0.207], ["As", 0.385, 0.125, 0.207], ["As", 0.1151, 0.875, 0.207], ["As", 0.385, 0.625, 0.207], ["As", 0.6151, 0.375, 0.207], ["As", 0.885, 0.125, 0.207], ["As", 0.6151, 0.875, 0.207], ["As", 0.885, 0.625, 0.207], ["Ga", 0.0, 0.25, 0.1656], ["In", 0.25, 0.0, 0.1656], ["Ga", 0.0, 0.75, 0.1656], ["In", 0.25, 0.5, 0.1656], ["Ga", 0.5, 0.25, 0.1656], ["In", 0.75, 0.0, 0.1656], ["Ga", 0.5, 0.75, 0.1656], ["In", 0.75, 0.5, 0.1656], ["As", 0.1151, 0.125, 0.1242], ["As", 0.385, 0.375, 0.1242], ["As", 0.1151, 0.625, 0.1242], ["As", 0.385, 0.875, 0.1242], ["As", 0.6151, 0.125, 0.1242], ["As", 0.885, 0.375, 0.1242], ["As", 0.6151, 0.625, 0.1242], ["As", 0.885, 0.875, 0.1242], ["Ga", 0.9986, 0.0077, 0.0818], ["In", 0.2522, 0.2451, 0.0841], ["Ga", 0.9983, 0.5036, 0.0862], ["In", 0.2666, 0.7364, 0.081], ["Ga", 0.495, 0.0016, 0.084], ["In", 0.7506, 0.2524, 0.0808], ["Ga", 0.4992, 0.5019, 0.0834], ["In", 0.7451, 0.7571, 0.0832], ["As", 0.1257, 0.3909, 0.0487], ["As", 0.368, 0.105, 0.0428], ["As", 0.1323, 0.8863, 0.0469], ["As", 0.4172, 0.6302, 0.039], ["As", 0.6072, 0.3748, 0.0384], ["As", 0.8973, 0.1525, 0.0348], ["As", 0.6266, 0.8995, 0.0414], ["As", 0.8885, 0.6316, 0.0456], ["Ga", 0.0169, 0.3079, 0.9991], ["In", 0.2026, 0.0164, 0.9903], ["Ga", 0.0339, 0.744, 0.0117], ["In", 0.2887, 0.4799, 0.0087], ["Ga", 0.4687, 0.2381, 0.0052], ["In", 0.7329, 0.052, 0.9977], ["Ga", 0.5697, 0.8081, 0.9833], ["In", 0.7558, 0.5104, 0.0035], ["O", 0.04, 0.5865, 0.9341], ["Si", 0.3696, 0.7701, 0.9291], ["Si", 0.9117, 0.8927, 0.7522], ["O", 0.8871, 0.912, 0.4319], ["O", 0.7302, 0.1641, 0.7075], ["O", 0.4084, 0.6671, 0.7652], ["O", 0.4234, 0.0669, 0.5677], ["Si", 0.6578, 0.1089, 0.4844], ["O", 0.278, 0.5138, 0.7386], ["Si", 0.6833, 0.6319, 0.5496], ["Si", 0.0435, 0.5957, 0.4762], ["O", 0.5221, 0.2955, 0.8412], ["O", 0.0059, 0.6763, 0.7015], ["O", 0.2755, 0.3072, 0.9105], ["O", 0.8839, 0.4178, 0.6179], ["Si", 0.1671, 0.608, 0.9528], ["Si", 0.1591, 0.8526, 0.7543], ["Si", 0.512, 0.7411, 0.7492], ["O", 0.3492, 0.3787, 0.4342], ["O", 0.9202, 0.9166, 0.7968], ["O", 0.5489, 0.5344, 0.6301], ["O", 0.7561, 0.5542, 0.577], ["O", 0.136, 0.7042, 0.4752], ["O", 0.6768, 0.1316, 0.778], ["O", 0.7648, 0.983, 0.8926], ["O", 0.6211, 0.5749, 0.5147], ["O", 0.0128, 0.2496, 0.6436], ["O", 0.3078, 0.7908, 0.4715], ["Si", 0.9781, 0.4148, 0.8602], ["O", 0.9131, 0.8464, 0.6634], ["O", 0.1327, 0.838, 0.6616], ["O", 0.3352, 0.2938, 0.726], ["Si", 0.15, 0.7295, 0.8257], ["Si", 0.3807, 0.4218, 0.7351], ["O", 0.4883, 0.6743, 0.4634], ["Si", 0.8914, 0.7423, 0.5213], ["O", 0.7048, 0.3421, 0.5801], ["Si", 0.6762, 0.2227, 0.744], ["B", 0.9699, 0.0444, 0.5799], ["O", 0.7601, 0.7362, 0.5352], ["O", 0.1327, 0.8352, 0.7979], ["O", 0.3496, 0.3154, 0.9817], ["O", 0.468, 0.87, 0.7414], ["O", 0.4317, 0.4105, 0.7792], ["Si", 0.3678, 0.9505, 0.725], ["O", 0.8161, 0.0634, 0.8273], ["O", 0.6809, 0.9054, 0.8063], ["Si", 0.782, 0.8602, 0.6512], ["O", 0.1247, 0.1721, 0.4952], ["Si", 0.7554, 0.8999, 0.929], ["O", 0.285, 0.1191, 0.9539], ["O", 0.7308, 0.1489, 0.9372], ["Si", 0.7835, 0.4298, 0.714], ["O", 0.8347, 0.5476, 0.729], ["O", 0.6088, 0.7421, 0.8533], ["Si", 0.9244, 0.6369, 0.8185], ["O", 0.741, 0.9819, 0.6674], ["O", 0.5883, 0.4867, 0.4474], ["Si", 0.0404, 0.4408, 0.5443], ["B", 0.9165, 0.0133, 0.8174], ["B", 0.7868, 0.9491, 0.5819], ["O", 0.1399, 0.1995, 0.8675], ["O", 0.2174, 0.6288, 0.8029], ["O", 0.959, 0.0682, 0.4783], ["O", 0.3816, 0.7645, 0.586], ["O", 0.4221, 0.8019, 0.9692], ["O", 0.462, 0.4548, 0.6986], ["O", 0.0409, 0.0085, 0.9674], ["Si", 0.6803, 0.7691, 0.8149], ["O", 0.7168, 0.0249, 0.5676], ["O", 0.6394, 0.9202, 0.9522], ["O", 0.6149, 0.7215, 0.7782], ["O", 0.2572, 0.9152, 0.5492], ["O", 0.4733, 0.7132, 0.9028], ["O", 0.5457, 0.2512, 0.7352], ["O", 0.4189, 0.8106, 0.8468], ["O", 0.9947, 0.1261, 0.5539], ["O", 0.215, 0.1329, 0.5631], ["O", 0.1636, 0.7421, 0.592], ["B", 0.7516, 0.6794, 0.9454], ["O", 0.4862, 0.8016, 0.5215], ["O", 0.1161, 0.4211, 0.8665], ["Si", 0.0191, 0.7596, 0.6649], ["O", 0.5884, 0.1562, 0.5983], ["O", 0.9005, 0.9564, 0.5723], ["O", 0.1496, 0.0655, 0.6708], ["O", 0.2658, 0.9772, 0.6161], ["O", 0.9541, 0.2906, 0.842], ["O", 0.0276, 0.693, 0.8426], ["O", 0.0405, 0.8922, 0.735], ["Si", 0.0322, 0.1152, 0.6533], ["Si", 0.2159, 0.9494, 0.6572], ["O", 0.5526, 0.6956, 0.7082], ["Si", 0.5609, 0.443, 0.6664], ["O", 0.9188, 0.4255, 0.9015], ["O", 0.7099, 0.6849, 0.4567], ["O", 0.9841, 0.8096, 0.9685], ["O", 0.592, 0.1099, 0.4436], ["O", 0.6692, 0.682, 0.9725], ["Si", 0.009, 0.1736, 0.8583], ["B", 0.6043, 0.7315, 0.6768], ["O", 0.9036, 0.4196, 0.5453], ["O", 0.2532, 0.7016, 0.529], ["O", 0.2105, 0.7333, 0.7379], ["O", 0.9762, 0.6308, 0.7759], ["Si", 0.571, 0.0538, 0.5663], ["O", 0.9235, 0.6475, 0.4892], ["O", 0.2209, 0.7839, 0.8595], ["O", 0.5869, 0.0776, 0.8416], ["Si", 0.2104, 0.3186, 0.871], ["O", 0.7259, 0.2153, 0.8703], ["O", 0.334, 0.8794, 0.9029], ["O", 0.5764, 0.1625, 0.9753], ["B", 0.5017, 0.7553, 0.8675], ["O", 0.123, 0.2666, 0.9652], ["O", 0.7448, 0.9977, 0.4834], ["Si", 0.9334, 0.5021, 0.9385], ["O", 0.9157, 0.508, 0.8341], ["O", 0.1021, 0.0993, 0.433], ["O", 0.3999, 0.1941, 0.7888], ["O", 0.3267, 0.9204, 0.6829], ["O", 0.5529, 0.9154, 0.5808], ["Si", 0.8116, 0.4278, 0.5793], ["O", 0.0651, 0.5701, 0.4319], ["O", 0.8507, 0.9526, 0.9582], ["Si", 0.4482, 0.7979, 0.4775], ["B", 0.6129, 0.1692, 0.9391], ["B", 0.9681, 0.9227, 0.965], ["O", 0.5748, 0.3248, 0.6439], ["O", 0.4155, 0.0776, 0.7244], ["O", 0.5456, 0.1879, 0.9083], ["Si", 0.8898, 0.3126, 0.6473], ["Si", 0.9168, 0.6543, 0.7355], ["O", 0.9286, 0.1404, 0.8945], ["O", 0.8315, 0.9908, 0.7362], ["O", 0.8777, 0.405, 0.4348], ["Si", 0.8725, 0.9622, 0.4753], ["O", 0.0021, 0.6708, 0.6303], ["B", 0.3215, 0.8311, 0.8679], ["O", 0.6794, 0.4689, 0.6872], ["O", 0.578, 0.0928, 0.521], ["O", 0.9163, 0.8628, 0.5027], ["Si", 0.2759, 0.6336, 0.7613], ["B", 0.2338, 0.7334, 0.4936], ["O", 0.3031, 0.3371, 0.8377], ["Si", 0.1105, 0.1885, 0.5409], ["B", 0.5547, 0.6433, 0.6197], ["Si", 0.2617, 0.7867, 0.5652], ["O", 0.7146, 0.7622, 0.6747], ["O", 0.9214, 0.4202, 0.9759], ["O", 0.9718, 0.7179, 0.5567], ["O", 0.7768, 0.7653, 0.921], ["O", 0.7411, 0.3452, 0.7479], ["O", 0.0121, 0.0664, 0.8295], ["O", 0.8033, 0.7053, 0.8204], ["O", 0.1453, 0.6473, 0.9962], ["O", 0.4829, 0.9039, 0.4538], ["O", 0.8776, 0.363, 0.6894], ["Si", 0.8089, 0.0583, 0.6974], ["O", 0.5449, 0.7323, 0.6428], ["O", 0.1069, 0.3232, 0.5496], ["Si", 0.5893, 0.1982, 0.8643], ["O", 0.8501, 0.7736, 0.7426], ["O", 0.813, 0.5769, 0.9455], ["O", 0.782, 0.2306, 0.636], ["O", 0.0189, 0.0454, 0.6147], ["Si", 0.2545, 0.2531, 0.9523], ["O", 0.0778, 0.4937, 0.5036], ["O", 0.9326, 0.093, 0.6831], ["Si", 0.2971, 0.0283, 0.5745], ["Si", 0.4987, 0.8035, 0.5665], ["Si", 0.4137, 0.3128, 0.8122], ["Si", 0.4208, 0.1988, 0.7435], ["Si", 0.6604, 0.2586, 0.6143], ["Si", 0.6077, 0.6045, 0.4693], ["Si", 0.0522, 0.6627, 0.5885], ["B", 0.0629, 0.1129, 0.4691], ["O", 0.7604, 0.8595, 0.6068], ["O", 0.2326, 0.4903, 0.9549], ["O", 0.2516, 0.699, 0.9325], ["O", 0.5773, 0.6809, 0.5795], ["O", 0.0774, 0.5328, 0.5762], ["O", 0.7301, 0.2255, 0.4818], ["Si", 0.7939, 0.1209, 0.8957], ["O", 0.2556, 0.9485, 0.7511], ["Si", 0.6867, 0.0407, 0.8122]]}, "structure_after_r2scan": {"lattice_angstrom": [[11.782, 0.0, 0.0], [0.0, 11.782, 0.0], [0.0, 0.0, 35.57]], "sites_fractional": [["Ga", 0.9883, 0.0053, 0.4031], ["In", 0.2646, 0.266, 0.4098], ["Ga", 0.9693, 0.477, 0.4039], ["In", 0.2038, 0.6983, 0.4111], ["Ga", 0.5097, 0.9956, 0.4166], ["In", 0.7286, 0.327, 0.4354], ["Ga", 0.4785, 0.4556, 0.4097], ["In", 0.7691, 0.77, 0.4108], ["As", 0.1069, 0.3627, 0.3698], ["As", 0.381, 0.1113, 0.375], ["As", 0.1064, 0.8609, 0.3722], ["As", 0.3827, 0.6175, 0.3748], ["As", 0.6129, 0.3505, 0.3714], ["As", 0.8665, 0.1459, 0.3757], ["As", 0.6171, 0.8775, 0.3719], ["As", 0.8752, 0.6263, 0.368], ["Ga", 0.9897, 0.2385, 0.3303], ["In", 0.245, 0.9929, 0.332], ["Ga", 0.9945, 0.7449, 0.3284], ["In", 0.2468, 0.4962, 0.3313], ["Ga", 0.4927, 0.2363, 0.3307], ["In", 0.7547, 0.0074, 0.3322], ["Ga", 0.4976, 0.7498, 0.332], ["In", 0.7378, 0.4902, 0.3312], ["As", 0.1151, 0.125, 0.2898], ["As", 0.385, 0.375, 0.2898], ["As", 0.1151, 0.625, 0.2898], ["As", 0.385, 0.875, 0.2898], ["As", 0.6151, 0.125, 0.2898], ["As", 0.885, 0.375, 0.2898], ["As", 0.6151, 0.625, 0.2898], ["As", 0.885, 0.875, 0.2898], ["Ga", 0.0, 0.0, 0.2484], ["In", 0.25, 0.25, 0.2484], ["Ga", 0.0, 0.5, 0.2484], ["In", 0.25, 0.75, 0.2484], ["Ga", 0.5, 0.0, 0.2484], ["In", 0.75, 0.25, 0.2484], ["Ga", 0.5, 0.5, 0.2484], ["In", 0.75, 0.75, 0.2484], ["As", 0.1151, 0.375, 0.207], ["As", 0.385, 0.125, 0.207], ["As", 0.1151, 0.875, 0.207], ["As", 0.385, 0.625, 0.207], ["As", 0.6151, 0.375, 0.207], ["As", 0.885, 0.125, 0.207], ["As", 0.6151, 0.875, 0.207], ["As", 0.885, 0.625, 0.207], ["Ga", 0.0, 0.25, 0.1656], ["In", 0.25, 0.0, 0.1656], ["Ga", 0.0, 0.75, 0.1656], ["In", 0.25, 0.5, 0.1656], ["Ga", 0.5, 0.25, 0.1656], ["In", 0.75, 0.0, 0.1656], ["Ga", 0.5, 0.75, 0.1656], ["In", 0.75, 0.5, 0.1656], ["As", 0.1151, 0.125, 0.1242], ["As", 0.385, 0.375, 0.1242], ["As", 0.1151, 0.625, 0.1242], ["As", 0.385, 0.875, 0.1242], ["As", 0.6151, 0.125, 0.1242], ["As", 0.885, 0.375, 0.1242], ["As", 0.6151, 0.625, 0.1242], ["As", 0.885, 0.875, 0.1242], ["Ga", 0.9992, 0.0067, 0.0811], ["In", 0.2549, 0.2417, 0.0845], ["Ga", 0.9978, 0.5033, 0.0863], ["In", 0.2625, 0.7415, 0.0804], ["Ga", 0.4943, 0.0018, 0.0833], ["In", 0.752, 0.252, 0.0803], ["Ga", 0.4979, 0.5024, 0.0834], ["In", 0.7478, 0.7552, 0.0828], ["As", 0.1249, 0.3872, 0.0502], ["As", 0.3644, 0.1019, 0.0411], ["As", 0.135, 0.896, 0.0435], ["As", 0.4146, 0.632, 0.0395], ["As", 0.607, 0.3759, 0.0381], ["As", 0.8998, 0.1529, 0.0339], ["As", 0.6269, 0.898, 0.0407], ["As", 0.8934, 0.6306, 0.0444], ["Ga", 0.0235, 0.3103, 0.9982], ["In", 0.19, 0.0362, 0.9846], ["Ga", 0.0357, 0.7478, 0.0106], ["In", 0.2869, 0.478, 0.0109], ["Ga", 0.4696, 0.239, 0.0058], ["In", 0.7327, 0.0531, 0.9976], ["Ga", 0.572, 0.8048, 0.9832], ["In", 0.7486, 0.52, 0.0038], ["O", 0.0398, 0.5865, 0.9306], ["Si", 0.3757, 0.7401, 0.929], ["Si", 0.8968, 0.891, 0.7513], ["O", 0.878, 0.9113, 0.4314], ["O", 0.7207, 0.1661, 0.708], ["O", 0.3961, 0.6753, 0.7654], ["O", 0.4153, 0.0558, 0.5697], ["Si", 0.6411, 0.1109, 0.4837], ["O", 0.2678, 0.5192, 0.7397], ["Si", 0.6727, 0.6213, 0.5483], ["Si", 0.0318, 0.5956, 0.4772], ["O", 0.5146, 0.2951, 0.8398], ["O", 0.9936, 0.6724, 0.7], ["O", 0.262, 0.3123, 0.9103], ["O", 0.8716, 0.4142, 0.618], ["Si", 0.1633, 0.5936, 0.9523], ["Si", 0.1456, 0.857, 0.7538], ["Si", 0.4961, 0.7478, 0.7464], ["O", 0.3585, 0.3909, 0.4322], ["O", 0.9072, 0.9154, 0.7958], ["O", 0.5345, 0.5294, 0.629], ["O", 0.7423, 0.5442, 0.5767], ["O", 0.1131, 0.7079, 0.4832], ["O", 0.6561, 0.1336, 0.7773], ["O", 0.7544, 0.9855, 0.8906], ["O", 0.6183, 0.5634, 0.5121], ["O", 0.0019, 0.25, 0.6457], ["O", 0.2968, 0.7537, 0.4671], ["Si", 0.9711, 0.4162, 0.858], ["O", 0.8968, 0.8414, 0.6643], ["O", 0.1171, 0.8366, 0.6607], ["O", 0.3193, 0.2988, 0.726], ["Si", 0.1369, 0.7387, 0.826], ["Si", 0.3685, 0.4255, 0.7349], ["O", 0.4889, 0.6591, 0.4591], ["Si", 0.876, 0.7372, 0.52], ["O", 0.6957, 0.3312, 0.5801], ["Si", 0.6603, 0.2245, 0.7432], ["B", 0.958, 0.0416, 0.5815], ["O", 0.7466, 0.7287, 0.5358], ["O", 0.1264, 0.845, 0.798], ["O", 0.3552, 0.3188, 0.98], ["O", 0.4527, 0.8778, 0.7403], ["O", 0.4228, 0.4114, 0.7785], ["Si", 0.352, 0.9548, 0.7223], ["O", 0.8038, 0.0662, 0.824], ["O", 0.6676, 0.9065, 0.8046], ["Si", 0.768, 0.8644, 0.6512], ["O", 0.1114, 0.1663, 0.4955], ["Si", 0.747, 0.901, 0.9269], ["O", 0.3006, 0.1201, 0.9498], ["O", 0.7277, 0.1527, 0.9358], ["Si", 0.7678, 0.431, 0.714], ["O", 0.8208, 0.5477, 0.7293], ["O", 0.5949, 0.7363, 0.8475], ["Si", 0.9137, 0.6396, 0.8164], ["O", 0.7377, 0.9919, 0.6646], ["O", 0.6038, 0.4804, 0.4439], ["Si", 0.0293, 0.4356, 0.5438], ["B", 0.9043, 0.015, 0.8151], ["B", 0.7786, 0.9451, 0.5817], ["O", 0.1306, 0.2, 0.8659], ["O", 0.2059, 0.6376, 0.8037], ["O", 0.9436, 0.0651, 0.481], ["O", 0.374, 0.7637, 0.5849], ["O", 0.4297, 0.7699, 0.9687], ["O", 0.4482, 0.4551, 0.6977], ["O", 0.0396, 0.9948, 0.9592], ["Si", 0.6682, 0.769, 0.8105], ["O", 0.7099, 0.0228, 0.5678], ["O", 0.6307, 0.9164, 0.95], ["O", 0.6059, 0.7273, 0.7724], ["O", 0.2493, 0.9088, 0.547], ["O", 0.4771, 0.6961, 0.8998], ["O", 0.5313, 0.2516, 0.7317], ["O", 0.4014, 0.7991, 0.8479], ["O", 0.9874, 0.1239, 0.5566], ["O", 0.2083, 0.1279, 0.5615], ["O", 0.1532, 0.7378, 0.5898], ["B", 0.7564, 0.681, 0.9442], ["O", 0.4725, 0.7846, 0.5176], ["O", 0.1093, 0.4217, 0.8639], ["Si", 0.0045, 0.7569, 0.6636], ["O", 0.5791, 0.1467, 0.6001], ["O", 0.8926, 0.9515, 0.5722], ["O", 0.1404, 0.0643, 0.67], ["O", 0.2465, 0.9704, 0.6139], ["O", 0.9465, 0.2928, 0.8392], ["O", 0.0116, 0.7032, 0.8406], ["O", 0.0256, 0.8918, 0.7346], ["Si", 0.0205, 0.1158, 0.6553], ["Si", 0.2016, 0.9462, 0.6556], ["O", 0.5229, 0.7021, 0.7042], ["Si", 0.5479, 0.4408, 0.6658], ["O", 0.9141, 0.4254, 0.8995], ["O", 0.7072, 0.6879, 0.4567], ["O", 0.9612, 0.805, 0.9701], ["O", 0.563, 0.107, 0.446], ["O", 0.6775, 0.6827, 0.9727], ["Si", 0.9999, 0.1753, 0.8557], ["B", 0.5837, 0.7377, 0.6743], ["O", 0.8928, 0.4108, 0.5453], ["O", 0.2566, 0.6916, 0.5289], ["O", 0.1968, 0.737, 0.738], ["O", 0.9686, 0.6318, 0.7742], ["Si", 0.5633, 0.0478, 0.5661], ["O", 0.9072, 0.6397, 0.4889], ["O", 0.2023, 0.7887, 0.8617], ["O", 0.5771, 0.0775, 0.8419], ["Si", 0.2016, 0.3185, 0.8699], ["O", 0.7184, 0.2167, 0.8686], ["O", 0.3276, 0.8534, 0.9075], ["O", 0.5762, 0.1628, 0.9752], ["B", 0.492, 0.7442, 0.8648], ["O", 0.1348, 0.2345, 0.9716], ["O", 0.7285, 0.0006, 0.4801], ["Si", 0.9339, 0.501, 0.9367], ["O", 0.9097, 0.5113, 0.8325], ["O", 0.0903, 0.0799, 0.4356], ["O", 0.3916, 0.1946, 0.7869], ["O", 0.3141, 0.9173, 0.6805], ["O", 0.5499, 0.9043, 0.5745], ["Si", 0.8005, 0.4193, 0.579], ["O", 0.066, 0.575, 0.4333], ["O", 0.8433, 0.9555, 0.9553], ["Si", 0.437, 0.7781, 0.4733], ["B", 0.6098, 0.1711, 0.9387], ["B", 0.9587, 0.9168, 0.962], ["O", 0.5658, 0.321, 0.6444], ["O", 0.3958, 0.0831, 0.7208], ["O", 0.5411, 0.1918, 0.9083], ["Si", 0.8778, 0.3116, 0.6482], ["Si", 0.9057, 0.6528, 0.7343], ["O", 0.9207, 0.1416, 0.8919], ["O", 0.813, 0.9863, 0.7355], ["O", 0.8764, 0.4137, 0.4372], ["Si", 0.8567, 0.9617, 0.4744], ["O", 0.9893, 0.6708, 0.6285], ["B", 0.3085, 0.8194, 0.8711], ["O", 0.6651, 0.4715, 0.6868], ["O", 0.5682, 0.0928, 0.522], ["O", 0.8921, 0.8587, 0.5017], ["Si", 0.2639, 0.6399, 0.762], ["B", 0.2223, 0.7179, 0.4942], ["O", 0.2962, 0.3337, 0.8371], ["Si", 0.1009, 0.1842, 0.5408], ["B", 0.543, 0.6365, 0.6171], ["Si", 0.2539, 0.7807, 0.5637], ["O", 0.69, 0.7792, 0.6764], ["O", 0.9311, 0.4186, 0.9735], ["O", 0.9591, 0.7152, 0.5552], ["O", 0.7726, 0.7666, 0.9186], ["O", 0.7232, 0.3477, 0.7479], ["O", 0.0004, 0.0691, 0.8265], ["O", 0.7905, 0.704, 0.8164], ["O", 0.15, 0.6593, 0.992], ["O", 0.4577, 0.8886, 0.4499], ["O", 0.8628, 0.3639, 0.6899], ["Si", 0.7996, 0.061, 0.6977], ["O", 0.5379, 0.7287, 0.6385], ["O", 0.0979, 0.3191, 0.5497], ["Si", 0.5816, 0.1993, 0.8639], ["O", 0.838, 0.7711, 0.7415], ["O", 0.8166, 0.5785, 0.9438], ["O", 0.7723, 0.2266, 0.6372], ["O", 0.9947, 0.0441, 0.6179], ["Si", 0.2617, 0.252, 0.9518], ["O", 0.0647, 0.4886, 0.5031], ["O", 0.9273, 0.0954, 0.6876], ["Si", 0.2868, 0.0211, 0.5731], ["Si", 0.4888, 0.7939, 0.5623], ["Si", 0.4061, 0.3118, 0.8111], ["Si", 0.4062, 0.2018, 0.7414], ["Si", 0.6504, 0.2514, 0.6152], ["Si", 0.6115, 0.5984, 0.4671], ["Si", 0.04, 0.6606, 0.5867], ["B", 0.0491, 0.1029, 0.4703], ["O", 0.7498, 0.8569, 0.6068], ["O", 0.1961, 0.4654, 0.9618], ["O", 0.2697, 0.6519, 0.9298], ["O", 0.5632, 0.6693, 0.5765], ["O", 0.0639, 0.5294, 0.5755], ["O", 0.7094, 0.2297, 0.4815], ["Si", 0.786, 0.1225, 0.8942], ["O", 0.2385, 0.9548, 0.7477], ["Si", 0.6729, 0.0418, 0.8109]]}, "definitions": "The barrier for holes is the channel's valence edge less the insulator's, and that for electrons is the insulator's conduction edge less the channel's. By our own rule, the glass's valence edge passes over one filled level for every 20 anions, which in oxides usually puts it 0.2 to 0.7 eV under the highest, and with nitrogen can put it further. Its conduction edge passes over up to as many empty levels that are spread over fewer than ten atoms.", "run_times": ["r²SCAN and HSE06 on the channel's crystal in our DFT code (8 atoms): 279 s on 16 vCPUs (AMD EPYC).", "melt, quench and vibrations of the glass with PET-MAD, 6 runs (116 atoms): 1,017 to 2,958 s each on 4 vCPUs (AMD EPYC, Intel Xeon).", "r²SCAN relaxation of the glass in our DFT code, 6 runs (116 atoms): 87 to 425 s each on 16 vCPUs (AMD EPYC, Intel Xeon).", "levels of the glass in our DFT code, once with HSE06 and twice with dielectric-dependent PBE0, 6 runs (116 atoms): 215 to 599 s each on 16 vCPUs (AMD EPYC, Intel Xeon).", "melt and quench of the insulator on the channel with PET-MAD, 10 runs (274 atoms): 664 to 2,406 s each on 16 vCPUs (AMD EPYC, Intel Xeon).", "r²SCAN relaxation of the stack in our DFT code, 10 runs (274 atoms): 222 to 612 s each on 16 vCPUs (AMD EPYC, Intel Xeon)."]}